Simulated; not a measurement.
{"formula": "CuZn2AlSe4", "space_group": "I-42m", "property": "surface energy and band edges", "of": {"face": "(1 0 1)", "termination": "half a plane of Cu, with Se at 0.65 Å beneath it as cut"}, "method": {"name": "r²SCAN on a slab, with HSE06 for the band edges that are marked so", "program": "dft", "known_error": "In our tests on ten faces, ionisation energies were on average 0.4 eV off in HSE06 and 0.8 in r²SCAN, and up to 1.1 and 1.7 too low (MgO), and seven faces' affinities 0.3 and 0.4 eV off on average, and up to 0.9 and 1.2; the surface energy is untested."}, "notes": ["The cut leaves half of one plane on each side, and a face that ends in a whole plane can have very different values.", "The cut breaks 5.7 Cu–Se (2.42 Å) and 5.7 Zn–Se (2.45 Å) bonds per nm², for the two new faces together.", "The slab is bare and stoichiometric. A learned potential (PET-OMat) chose its cut and starting positions, from which r²SCAN relaxed it, with its middle held. A reconstruction may have been missed.", "The remaining notes are on the crystal's structure and ground state.", "r²SCAN puts Cu's and Ag's filled d levels too high, so such a compound's gap is typically 0.6 to 1.1 eV too narrow, and can close."], "caution": "Some of these results are doubtful; see the notes after them.", "values": {"surface_energy_J_per_m2": 0.51, "ionisation_energy_eV": 5.4, "electron_affinity_eV": 3.93, "ionisation_energy_hse06_eV": 5.98, "electron_affinity_hse06_eV": 3.74, "gap_at_face_eV": 1.47, "tensile_surface_stress_averaged_over_directions_N_per_m": -0.1, "outer_atoms_move_out_from_slab_middle_A": {"Cu": -0.99}}, "structure": {"cell": {"a": 5.633, "c": 11.182}, "sites": [["Cu", "2a", 0, 0, 0], ["Zn", "4d", 0, 0.5, 0.25], ["Al", "2b", 0, 0, 0.5], ["Se", "8i", 0.2485, 0.2485, 0.3781]], "relaxed_in": "r²SCAN", "starting_structure": "a calculated one, made by putting other elements into a structure from the Materials Project or the Crystallography Open Database and relaxing it with the learned potential PET-OMat", "slab": {"atoms": 64, "thickness_A": 20.1, "surface_cell": {"a": 5.63, "b": 12.52, "gamma": 90.0}}}, "ground_state": {"method": "r²SCAN", "program": "dft", "energy_above_hull_meV_per_atom": 0, "magnetic_order": "none"}, "notes_on_the_results": {"notes": ["Relaxing moves Cu atoms by up to 1.1 Å, so the values are of a face that has rearranged, and may no longer end as it was cut."]}, "run_times": {"this_property": ["The learned potential PET-OMat, first guess at the structure, which DFT may not use (8 atoms): 14 s on 4 vCPUs (AMD EPYC).", "The learned potential PET-OMat, screening and relaxations of candidate slabs, 3 runs (at most 128 atoms): from 33 s (1 face) to 6.3 min (13 faces) on 16 vCPUs (AMD EPYC), summing to 7.9 min.", "r²SCAN single point, 4 runs (cell with vacuum): from 23 s (40 atoms, 9 k-points) to 55 s (64 atoms, 8 k-points) on 16 vCPUs (AMD EPYC), summing to 2.3 min.", "r²SCAN single point, 9 runs: from 11 s (8 atoms, 63 k-points) to 70 s (32 atoms, 16 k-points, cell with vacuum) on 4 vCPUs (AMD EPYC), summing to 5.0 min.", "r²SCAN relaxation in a fixed cell, 6 runs (cell with vacuum): from 15 s (24 atoms, 9 k-points, 5 steps) to 59 s (64 atoms, 6 k-points, 4 steps) on 16 vCPUs (AMD EPYC), summing to 3.1 min.", "r²SCAN single point with band energies, 3 runs (cell with vacuum): from 38 s (32 atoms, 16 k-points, bands at 28 k-points) to 2.8 min (64 atoms, 8 k-points, bands at 18 k-points) on 16 vCPUs (AMD EPYC), summing to 4.1 min.", "r²SCAN single point with band energies (8 atoms, 75 k-points, bands at 1 k-point): 8 s on 4 vCPUs (AMD EPYC).", "HSE06 single point (8 atoms, 75 k-points): 16 s on 16 vCPUs (AMD EPYC).", "HSE06 single point, 3 runs (cell with vacuum): from 3.6 min (24 atoms, 4 k-points) to 62 min (48 atoms, 3 k-points) on 16 vCPUs (AMD EPYC), summing to 69 min.", "Together these used 24 vCPU-hours.", "These runs were for 3 cuts of its faces together."]}}